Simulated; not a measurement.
{"formula": "Mg4CdSe5", "space_group": "P3m1", "property": "orbital make-up of the electronic states", "method": {"name": "r²SCAN+rVV10, with Löwdin's projections of the states", "program": "our DFT code", "known_error": "In our tests on 61 crystals, our DFT code and VASP agreed within 0.05 eV on a centre and 1 point on a share nine times in ten, but another choice of orbitals often changes a share by 10 to 60% of itself, and typically moves a centre by 0.1 eV, or by 0.3 for an early metal's d and 0.7 for a metal's p."}, "notes": ["Our DFT code projects the states on free atoms' orbitals, made orthogonal by Löwdin's method, and our own script averages over energy, so counts and shares are approximate.", "A shell's centre is the mean energy of the middle 80% of its filled states, over all its element's atoms, and its marks are the means around their 10% and 90% points. Its count includes its share of the bonds, so a formally empty shell has one too.", "In our tests against measurement (in arXiv:1505.05245 and arXiv:2007.11150), r²SCAN put the d states of Zn and Cd 1.6 to 3.2 eV too high.", "Energies are from the valence-band top, and states are counted down to −17 eV. A shell may have gaps between its marks, so its centre is a mean and needn't be a level. Weight in a distant band can pull a mark far out, and the centre too.", "The shares of the highest filled and the lowest empty state are means over any states that are degenerate with them. Those within 0.3 eV can differ, since a flatter band nearby can outweigh that state.", "These states are calculated without spin–orbit coupling, which would split Se 4p.", "The remaining notes are on the crystal's structure and ground state.", "The gap in r²SCAN+rVV10 is typically 20 to 30% too narrow, by our tests."], "caution": "Some of these results are doubtful; see the notes after them.", "structure": {"cell": {"a": 4.232, "c": 34.205}, "sites": [["Mg", "1a", 0, 0, 0], ["Mg", "1a", 0, 0, 0.1974], ["Mg", "1a", 0, 0, 0.395], ["Mg", "1a", 0, 0, 0.5926], ["Mg", "1a", 0, 0, 0.7964], ["Mg", "1b", "1/3", "2/3", 0.0986], ["Mg", "1b", "1/3", "2/3", 0.2962], ["Mg", "1b", "1/3", "2/3", 0.4938], ["Cd", "1b", "1/3", "2/3", 0.6932], ["Cd", "1b", "1/3", "2/3", 0.8968], ["Se", "1a", 0, 0, 0.1222], ["Se", "1a", 0, 0, 0.3198], ["Se", "1a", 0, 0, 0.5174], ["Se", "1a", 0, 0, 0.7212], ["Se", "1a", 0, 0, 0.9248], ["Se", "1b", "1/3", "2/3", 0.0234], ["Se", "1b", "1/3", "2/3", 0.221], ["Se", "1b", "1/3", "2/3", 0.4186], ["Se", "1b", "1/3", "2/3", 0.6158], ["Se", "1b", "1/3", "2/3", 0.8194]], "relaxed_in": "r²SCAN+rVV10", "starting_structure": "a calculated one from the Alexandria database"}, "values": {"filled_shells": {"Cd 4d": {"electrons_per_atom": 10.0, "centre_eV": -7.68, "lower_mark_eV": -7.9, "upper_mark_eV": -7.4}, "Se 4p": {"electrons_per_atom": 5.4, "centre_eV": -1.93, "lower_mark_eV": -3.5, "upper_mark_eV": -0.9}}, "shares_within_0.3_eV_of_the_valence_band_top_percent": {"Se 4p": 93, "Cd 4d": 5, "the rest": 2}, "shares_within_0.3_eV_of_the_conduction_band_bottom_percent": {"Se 4p": 13, "the rest": 87}, "shares_of_the_highest_filled_state_percent": {"Se 4p": 93, "Cd 4d": 5, "the rest": 2}, "shares_of_the_lowest_empty_state_percent": {"Se 4p": 8, "the rest": 92}}, "ground_state": {"method": "r²SCAN+rVV10", "program": "our DFT code", "energy_above_hull_meV_per_atom": 17, "magnetic_order": "none"}, "notes_on_the_results": {"notes": ["The rest of the states lies in shells that aren't named, such as most elements' outer s, or in no orbital, as between the atoms. At the conduction-band bottom it is so large that the named shells are a poor description. Most metals' empty p shells aren't projected on, so their neighbours' counts and shares take in part of that weight."]}, "run_times": {"this_property": ["Our DFT code, r²SCAN+rVV10 single point with density of states (20 atoms, 147 k-points, 675-point k-mesh for the density of states): 74 s on 16 vCPUs (AMD EPYC)."]}}